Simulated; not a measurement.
{"formula": "K2Os3WO12", "space_group": "Cm", "property": "refractive index and optical absorption", "method": {"name": "r²SCAN by independent particles, moved to HSE06's gap, without excitons, local fields, phonons or spin–orbit coupling", "program": "dft", "known_error": "In our test on PbTe, whose gap spin–orbit coupling nearly closes, this method falsely made it a solar cell of 28% efficiency."}, "notes": ["Spin–orbit coupling, which is left out, may change the gap and this spectrum.", "The onsets share the error of HSE06's gap. In our one test on a magnet of a 4d or 5d metal HSE06's gap was about 2 eV wider than the measured one, and in 44 magnetic insulators of 3d metals it missed by 0.7 eV on average.", "The remaining notes are on the crystal's structure and ground state.", "The ground state's band edges weren't searched for again with spin–orbit coupling, so its gap with that may be too wide. The ground state's two gaps alone don't show whether spin–orbit coupling has inverted the bands.", "With spin–orbit coupling a gap in r²SCAN is usually too narrow, unless the bands are inverted, so it needn't be nearer the real one than the gap without.", "The magnetic orders were compared without spin–orbit coupling, which is strong on Os, and can change which is lowest.", "r²SCAN can choose the wrong magnetic order, or give one to a crystal that really has none."], "caution": "Some of these results are doubtful; see the notes after them.", "structure": {"cell": {"a": 12.389, "b": 7.156, "c": 7.3, "beta": 125.31}, "sites": [["K", "2a", 0, 0, 0], ["K", "2a", 0.2509, 0, 0.7564], ["Os", "2a", 0.5928, 0, 0.4112], ["Os", "4b", 0.3473, 0.2503, 0.4282], ["W", "2a", 0.6015, 0, 0.9182], ["O", "2a", 0.274, 0, 0.3629], ["O", "2a", 0.5289, 0, 0.1076], ["O", "2a", 0.6621, 0, 0.7428], ["O", "2a", 0.9154, 0, 0.503], ["O", "4b", 0.2204, 0.3138, 0.1173], ["O", "4b", 0.2217, 0.3093, 0.4948], ["O", "4b", 0.4696, 0.1872, 0.7468], ["O", "4b", 0.4712, 0.1843, 0.3716]], "relaxed_in": "r²SCAN", "starting_structure": "a calculated one from the Alexandria database"}, "values": {"refractive_index_at_long_wavelengths": 3.66, "electronic_permittivity": 13.4, "refractive_index_at_589_nm": 2.12, "refractive_index_at_589_nm_by_polarisation": {"at 8° from a": 2.42, "along b": 1.89, "nearly perpendicular to the ab plane": 2.17}, "birefringence_at_long_wavelengths": 1.619, "birefringence_at_589_nm": 0.528, "abbe_number": null, "onset_of_direct_absorption_at_1_per_μm_eV": 0.83, "onset_above_band_gap_eV": 0.15, "onset_of_direct_absorption_at_10_per_μm_eV": 0.83, "direct_absorption_at_589_nm_per_μm": 37, "efficiency_of_an_ideal_solar_cell_0.5_μm_thick_by_direct_absorption_percent": 19.6}, "ground_state": {"method": "r²SCAN", "program": "dft", "energy_above_hull_meV_per_atom": 27, "magnetic_order": "antiferromagnetic"}, "notes_on_the_results": {"notes": ["Spin–orbit coupling takes much of r²SCAN's gap, so this spectrum, which lacks it, may be far from the real one.", "Every transition is moved up by 0.52 eV, which makes the least direct gap 0.83 eV, as in HSE06. The band gap in HSE06 is 0.68 eV, and without phonons nothing is absorbed between the two.", "The transition across r²SCAN's least direct gap is weak: its Kane energy 2|p|²/m is 0.17 eV, as a mean over polarisations. No transition at that point up to 3.0 eV higher has a mean Kane energy of 1 eV. But absorption is strong just above that gap, so the transition across the least direct gap doesn't describe the edge.", "The polarisations' onsets lie close together: their spread, from where one reaches 1 per μm to where all do, is 0.03 eV.", "Up to 8 eV, the mean ε₂, smoothed by 0.1 eV, has peaks of 16 at 0.9 eV, 11 at 1.4 eV, 8.7 at 3.8 eV and 4.0 at 5.6 eV.", "Light of 589 nm lies above the direct gap, so the index there is the real part of a complex one, which we haven't tested and which can change fast with the wavelength. The mean index doesn't rise from 656 nm to 486, where it is 2.32 and 1.83, so it has no Abbe number.", "Sunlight (AM1.5G) offers 61.1 mA/cm² above the band gap of 0.68 eV, of which a film 500 nm thick on a mirror, with no reflection at its front, absorbs 52.7 by direct transitions. With only the radiative loss of a perfect absorber with that gap, a film's efficiency would be 19.6%. That is as uncertain as the absorption near the edge.", "The shift exceeds the gap that it corrects, so the strength of the absorption near the edge is uncertain. Where that absorption is strong, the index is uncertain too, even at long wavelengths. In a magnet one shift for all transitions is crude, and those within an ion's own shell, which colour many such crystals, are missing. If p, d or f levels of Os and W form a band edge, spin–orbit coupling mixes them, which can brighten a weak or forbidden transition, though not one that parity forbids.", "HSE06 can hold up moments and open a false gap in a compound of a 4d or 5d metal that is really a metal, as many ruthenates and molybdates are.", "The remaining notes are on the crystal's structure and ground state.", "The crystal's relaxation began in space group R-3m with 18 atoms in the primitive cell, and didn't keep that symmetry.", "Against the structure on which the magnetic orders were first compared, the lowest one's relaxation strains the crystal by up to 1.1% and shifts atoms by up to 0.58 Å.", "Without a U, the gap in r²SCAN of a compound with moments on an open d shell can be several times too narrow."]}, "run_times": {"this_property": ["HSE06 single point with band energies, 3 runs (36 atoms, 18 k-points, bands at 11 k-points, spin-polarised): 2.1 to 2.8 min each on 32 vCPUs (Intel Xeon), summing to 7.7 min.", "PBEsol+U single point, 6 runs (36 atoms, 4 k-points, spin-polarised): 19 to 24 s each on 4 vCPUs (Intel Xeon), summing to 2.2 min.", "PBEsol+U search for the lowest filling of the orbitals (36 atoms, 4 k-points, spin-polarised, light settings): 56 s on 4 vCPUs (Intel Xeon).", "r²SCAN single point with independent-particle optics (36 atoms, 108 k-points, 303 bands, k·p interpolation between the k-points, spin-polarised): 6.2 min on 16 vCPUs (Intel Xeon).", "r²SCAN single point with independent-particle optics (36 atoms, 108 k-points, 1 k-point for the optics, 82 empty bands, spin-polarised): 6.2 min on 16 vCPUs (Intel Xeon).", "Together these used 7.6 vCPU-hours."]}}